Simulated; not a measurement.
{"formula": "Na3AgO2", "space_group": "Ibam", "property": "point defect", "of": {"defect": "V on Na's site", "site": ["Na", "8g", 0, 0.2604, 0.25]}, "method": {"name": "r²SCAN supercell at one k-point, searched from several starting structures in PBEsol, corrected for its size, and set against HSE06's band edges", "program": "VASP 6.6.1, with our DFT code for the band edges and the permittivity, and pydefect 0.10.1 for the correction", "known_error": "Twenty-nine levels of Ti to Cu, nearly all in tetrahedral semiconductors, were 0.2 eV from measured ones on average, but both in gaps of over 3.5 eV were 0.8 too high; formation energies were 0.5 eV off for Schottky and Frenkel pairs, nearly all in halides, and a like calculation of neutral oxygen vacancies was 0.8 eV off."}, "notes": ["O₂ is taken as no richer than at 1000 K and 1 bar, and all else is at 0 K.", "The remaining notes are on the crystal's structure and ground state.", "r²SCAN puts Cu's and Ag's filled d levels too high, so such a compound's gap is typically 0.8 to 1.5 eV too narrow, and can close."], "caution": "Some of these results are doubtful; see the notes after them.", "structure": {"cell": {"a": 5.432, "b": 10.843, "c": 5.882}, "sites": [["Na", "4a", 0, 0, 0.25], ["Na", "8g", 0, 0.2604, 0.25], ["Ag", "4d", 0.5, 0, 0], ["O", "8j", 0.2258, 0.1353, 0]], "relaxed_in": "r²SCAN", "starting_structure": "a measured one from the Crystallography Open Database"}, "values": {"host_band_gap_eV": 2.28, "further_charges_may_be_stable": true, "growth_for_these_energies": {"favours_the_defect": "most", "chemical_potentials_from_elements_at_0_K_eV": {"V": -8.38, "Na": -1.17}, "in_equilibrium_with": ["elemental Ag", "solid Na₂O from the Materials Project", "solid Na₅VO₅ from the Materials Project"]}, "unpaired_electrons": {"+3": 1, "+2": 2, "0": 2, "-1": 1, "-2": 0}}, "ground_state": {"method": "r²SCAN", "program": "our DFT code", "energy_above_hull_meV_per_atom": 0, "magnetic_order": "none"}, "notes_on_the_results": {"notes": ["Charges from +4 to −4 were calculated, in a supercell of 60 atoms whose images lie 10.2 Å apart. There, at one mean-value k-point, away from Γ, VASP relaxed 54 defect structures with PBEsol, and then, with r²SCAN, the best at each charge that the defect held. A relaxation stops, often at its first step in the second functional, once it is predicted to gain under 4 meV more in the first or 8 meV in the second, and that gain is counted. One that runs out of steps may have up to 50 meV left. The size correction (after Kumagai and Oba) uses a static permittivity of 6.8 to 7.1 by axis. Of two sites it is on the one that is lowest at a charge of +4, by 0.28 eV in PBEsol. Its other charges were started only there, and on another site its levels may differ.", "Aligned by the mean electrostatic potential, HSE06's valence-band top lies 0.53 eV below r²SCAN's, and its conduction-band bottom 0.20 eV above r²SCAN's, whose gap is 1.55 eV with the supercell's settings. Unless it is said below, a deep level stays put while those edges move, so its depth changes by that edge's shift.", "The level (+2/0) takes more than one electron at once, but there the charge +1 lies 0.06 eV higher, so near that a negative U isn't shown.", "At a charge of +3, with one unpaired electron and 95% of the atoms' spin on one V, it has 4 O at 1.84 Å and 3 Na at 2.83 to 2.90 Å, where Na had 4 O at 2.35 to 2.38 Å and 3 Na at 2.73 to 2.82 Å. At a charge of +2, with two unpaired electrons and 97% of the atoms' spin on one V, it has 4 O at 1.95 Å and 3 Na at 2.86 Å, where Na had 4 O at 2.35 to 2.38 Å and 3 Na at 2.73 to 2.82 Å. At a charge of 0, with two unpaired electrons and 56% of the atoms' spin on one V, it has 4 O at 1.75 to 1.92 Å and 1 Na at 3.02 Å, where Na had 4 O at 2.35 to 2.38 Å and 3 Na at 2.73 to 2.82 Å (of which 2 Na are now 2.94 Å away), and lies 0.3 Å off the site, and 2 O atoms have moved 0.8 to 0.9 Å towards the defect's site. At a charge of −1, with one unpaired electron and 42% of the atoms' spin on one Ag and one O, it has 3 O at 1.70 to 1.73 Å and 1 Na at 2.74 Å, where Na had 4 O at 2.35 to 2.38 Å and 3 Na at 2.73 to 2.82 Å (of which 2 Na are now 3.21 to 3.39 Å away and 1 O is now 3.16 Å away), and lies 0.9 Å off the site, and one O atom has moved 1.9 Å off its site. At a charge of −2, it has 3 O at 1.71 Å and 1 Na at 2.70 Å, where Na had 4 O at 2.35 to 2.38 Å and 3 Na at 2.73 to 2.82 Å (of which 2 Na are now 3.24 to 3.48 Å away and 1 O is now 3.18 Å away), and lies 1.0 Å off the site, and one O atom has moved 2.0 Å off its site.", "At a charge of 0 the defect can capture a hole from the valence-band top, which frees 1.59 eV. The atoms then move, by 2.0 amu^½ Å in mass-weighted distance, and give 0.27 eV to phonons, so the emission peaks at 1.32 eV. Of that relaxation, 0.18 eV is the correction for the cell's size, mostly for the ions' polarisation beyond it. The motion and its forces are only those within the cell. By the forces that set off that motion, the phonons' mean energy is 40 meV, and so the Huang–Rhys factor is 6.8. That makes the band 0.25 eV wide at half its height in the cold, and 0.31 eV at 300 K. The two states' parabolas cross 1.6 eV up, which is the classical barrier to capture without light. Any error in HSE06's gap passes into these energies. This capture is at the level (+1/0), 1.59 eV above the valence-band top and 0.69 eV below the conduction-band bottom. That isn't among the levels above, since the state at a charge of +1 misses being stable by 0.06 eV where it comes nearest. In that state, with three unpaired electrons and 47% of the atoms' spin on one V, it has 4 O at 1.78 to 1.91 Å and 3 Na at 2.89 to 2.95 Å, where Na had 4 O at 2.35 to 2.38 Å and 3 Na at 2.73 to 2.82 Å, and 2 O atoms have moved 0.7 Å towards the defect's site. Stiff modes rule the phonons' mean energy, so the Huang–Rhys factor is a lower bound. This isn't the light of a transition within V's own d or f shells, which wasn't calculated. In our tests in GaN, this method's emission peaks were 0.15 to 0.9 eV too low.", "Where V has a partly filled d or f shell, its levels are less sure, since r²SCAN misplaces such a shell. That near the valence-band top, and at so high a charge, (+3/+2) may not lie in the gap at all, given the error of the correction for the cell's size. That near the conduction-band bottom, and at so high a charge, (−1/−2) may not lie in the gap at all, given the error of the correction for the cell's size.", "With the Fermi level at the valence-band top, the formation energy is 15.78 eV at a charge of −3 and 19.60 eV at −4. By these runs those charges are never stable, and in a larger cell the defect may not keep them.", "At a charge of +4, where it isn't stable, the last carriers may be the band's own, which only so small a cell holds near the defect. The size correction reaches 4.7 eV, so the energy at a charge of +4 and +3 is less sure. The level (+3/+2) lies inside r²SCAN's own valence band, and would leave the gap if it moved with that edge to HSE06's. The level (−1/−2) lies inside r²SCAN's own conduction band, and would leave the gap if it moved with that edge to HSE06's. The charge −1 is stable by only 0.06 eV, which is within this method's error, so it may not be stable at all. Only the nearest neighbours are listed, so longer bonds may be left out.", "The remaining notes are on the crystal's structure and ground state.", "Learned potentials relaxed some other structures of this formula and put them higher, and DFT didn't calculate them, so one may still be lower."]}, "run_times": {"this_property": ["Our DFT code, r²SCAN single point (12 atoms, 72 k-points): 8 s on 4 vCPUs (AMD EPYC).", "Our DFT code, HSE06 single point with band energies (12 atoms, 75 k-points, bands at 1 k-point): 37 s on 16 vCPUs (AMD EPYC).", "Our DFT code, r²SCAN single point with band energies (12 atoms, 135 k-points, bands at 4 k-points): 12 s on 4 vCPUs (AMD EPYC).", "Our DFT code, r²SCAN DFPT Γ-point phonons, permittivity and Born charges with their ground state (12 atoms, 96 k-points, further k-points of its own for the field's response): 38 s on 16 vCPUs (AMD EPYC).", "pydefect, finite-size charge corrections, 60 runs: 1 to 3 s each on 4 vCPUs, summing to 2.0 min.", "Its runs, timed or not, include those on the perfect crystal, and any on an element, but not those behind its hull of competing phases."]}}